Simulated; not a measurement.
{"formula": "V4As3", "space_group": "C2/m", "property": "optical response and colour of a metal", "method": {"name": "r²SCAN", "program": "dft", "known_error": "In our tests on 21 metals, its reflectance near 633 nm missed the measured one by 4 percentage points in the median, but by 19 to 28 in copper, TiN and AuAl₂, and in an earlier test by 38 in VN."}, "notes": ["The spectrum is that of independent particles, without local fields or spin–orbit coupling. The free electrons' damping isn't calculated, but taken as 0.1 eV. The transitions between bands are smeared by 0.1 eV, and their lifetimes, which would smooth peaks and dips, are left out.", "A reflectance is a flat surface's at normal incidence, and the colour is that of its mirror reflection in daylight. They and ε are means over polarisations. The film is free-standing and has that mean ε, and the sunlight is AM1.5G. The sphere is far smaller than the wavelength, and a value for a range is a mean over photon energy.", "These are the figures of the magnetic order that is given, and can change much with that order. The plasma energy and colour can be far off if the moments are false.", "The lowest plasmon is taken as the first energy at which ε₁ rises through zero with an ε₂ under 2, or under 5 if that zero is sharp. The strongest peak of energy loss can lie far higher. Over 8 eV ε₁ often grazes zero, so the plasmon can be many eV wide, and another zero could have counted. Its energy hasn't been tested against measurement.", "The remaining notes are on the crystal's structure and ground state.", "r²SCAN can give a metal moments that are too large, or that the real one lacks, and can choose the wrong order.", "r²SCAN's large moments on V made several metals' volumes over 5% too large in our tests."], "values": {"unscreened_plasma_energy_of_free_electrons_eV": 1.4, "least_unscreened_plasma_energy_over_polarisations_eV": 1.1, "polarisation_of_plasmon_and_onset": "in the direction in which the crystal conducts best", "lowest_plasmon_eV": 21.05, "interband_onset_eV": null, "reflectance_percent": {"450 nm": 44, "550 nm": 46, "633 nm": 48, "650 nm": 49}, "permittivity_at_633_nm": {"ε1": 5.3, "ε2": 18}, "interband_ε2": {"0.5 eV": 41, "0.75 eV": 33, "1 eV": 27, "1.25 eV": 25, "1.5 eV": 22, "2 eV": 18, "3 eV": 13, "5 eV": 11}, "colour_CIELAB": {"L*": 74, "a*": 0, "b*": 3, "C*": 3}, "sunlight_absorbed_by_an_opaque_piece_percent": 50, "daylight_through_a_10_nm_film_percent": 27, "width_of_hyperbolic_range_eV": 0.0, "absorption_of_a_small_sphere_in_water_um2_per_um3": {"400 to 700 nm": 14, "700 to 1350 nm": 4.9}, "mean_interband_ε2_from_800_to_2500_nm": 29}, "structure": {"cell": {"a": 13.839, "b": 3.375, "c": 9.47, "beta": 100.52}, "sites": [["V", "2a", 0, 0, 0], ["V", "2c", 0, 0, 0.5], ["V", "4i", 0.2217, 0, 0.1614], ["V", "4i", 0.3457, 0, 0.5575], ["V", "4i", 0.4374, 0, 0.2814], ["As", "4i", 0.0686, 0, 0.2652], ["As", "4i", 0.1834, 0, 0.6527], ["As", "4i", 0.3643, 0, 0.0187]], "relaxed_in": "r²SCAN", "starting_structure": "a measured one from the Crystallography Open Database"}, "ground_state": {"method": "r²SCAN", "program": "dft", "energy_above_hull_meV_per_atom": 0, "magnetic_order": "antiferromagnetic"}, "notes_on_the_results": {"notes": ["The free electrons' plasma energy is 1.40 eV (1.7 along b, 1.4 nearly perpendicular to the ab plane and 1.1 at 4° from a). The plasmon is given for light polarised in the direction in which the crystal conducts best. That polarisation's ε₁ first rises through zero at 0.47 eV, but with an ε₂ of 43 that is too damped to count as a plasmon. The lowest zero that is sharp, or has little loss, is the plasmon at 21.05 eV.", "For light polarised in the direction in which the crystal conducts best, the ε₂ of the transitions between bands is already over 1 at 0.3 eV, the lowest energy that is looked at, so no onset is given. A clear window, in which it stays under 1 just above the plasmon, is looked for only where the plasmon lies under 5 eV.", "At 633 nm, depending on the polarisation, the reflectance runs from 46 to 52%, a contrast of 6 points.", "The absorption of a small sphere of it in water has no strong, clear peak between 0.5 and 5 eV, but rises to 43 μm² per μm³ by 5 eV. The sphere's plasmon needs ε₁ near −3.5 and a small ε₂.", "From 4.71 eV to 5.56 eV, ε₁ is negative for one polarisation and positive for another, and that is the widest of several such stretches. But to count as hyperbolic it has to be larger in size than ε₂ in both, and no such range is 0.05 eV wide. Within that stretch it comes nearest at 4.99 eV, where ε is −0.80 + 12i at 4° from c and 0.69 + 11i nearly perpendicular to the bc plane."]}, "run_times": {"this_property": ["r²SCAN single point with independent-particle optics (28 atoms, 216 k-points, 211 empty bands, spin-polarised): 5.8 h on 16 vCPUs (AMD EPYC)."]}}